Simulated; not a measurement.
{"material": "amorphous SiO₂/largely crystalline HfO₂ with an oxide layer of 50% U and 50% Zr", "family": "dipole layers between amorphous silica and largely crystalline hafnia", "design": {"dopant": "U", "codopant": "Zr", "share": 50}, "added_cations_1e14_per_cm2": {"U": 3.63, "Zr": 3.63}, "method": "Learned potentials made this structure. NEP89 quenched the two films, and PET-MAD relaxed them, and then, with every mass set to 25 u, melted the middle of the stack at 5000 K, held it at 3200 K for 4.5 ps, cooled it to 1400 K in 9 ps and then to 100 K, and relaxed it. r²SCAN at 500 eV (PAW, Γ point, dipole correction) then relaxed it for up to 12 steps, towards 0.12 eV/Å. Atoms tagged 0 stayed where the potentials put them, and those tagged 2 moved as one body. The undoped stacks' and crystalline oxides' values were calculated beforehand in the DFT code, with the same PAW files. A threshold shift is the vacuum step of a blank, which is the same stack with a layer of HfO₂, less this stack's.", "check_against_measurements": "This method missed its check: for six elements, differences between mean shifts were 0.32 V off, where 0.25 was allowed and predicting no change gives 0.44. That supports a large change's direction, and not its size. The other quantities are unchecked. No measured shift was compared for U. No measured shift was compared for Zr.", "limits": "There is no silicon channel, gate metal or fixed charge, and the layer was put at the interface by hand. The potentials have no explicit long-range electrostatics. PET-MAD's energies favour large dipoles more than r²SCAN's do, so it probably exaggerates differences between layers. The slab's free faces can set its gap. The melt's height is fixed by an assumed volume for each oxide, which the added thickness mostly repeats.", "note": "This is one small glass. Its step scatters from glass to glass by 0.6 to 1.2 V, depending on the layer, so only the mean of many is a prediction. A state's shares are as the DFT code divides it among the atoms, and another division would give other shares.", "zero_of_the_shifts": "The blank only adds HfO₂ to HfO₂, which should shift nothing, yet its vacuum step lies 0.26 ± 0.05 V from that of the stack with no layer, for an unknown cause. So the zero of these shifts is unsure by about that much, and those from the blank were mostly more negative than the measured ones. This layer's mean shift is negative from the blank and positive from the stack with no layer, so the calculation doesn't show which way it moves a threshold.", "threshold_shift_of_all_cells_V": {"mean": -0.184, "standard_error": 0.067, "cells": 123, "mean_from_the_stack_with_no_layer": 0.084}, "r2SCAN": {"vacuum_step_hafnia_less_silica_eV": -0.43, "slab_gap_eV": 1.213, "highest_filled_state_shares": {"Si": 0.0, "O": 0.95, "Hf": 0.05, "Zr": 0.0, "U": 0.0}, "lowest_empty_state_shares": {"Si": 0.0, "O": 0.09, "Hf": 0.0, "Zr": 0.0, "U": 0.91}, "threshold_shift_V": -1.483, "largest_force_left_eV_per_angstrom": 0.072, "dopants": {"U": {"effective_coordination_number": 4.49, "oxygen_bond_angstrom": 2.013, "share_of_its_oxygens_on_Si": 0.15, "share_of_its_oxygens_on_Hf": 0.6}, "Zr": {"effective_coordination_number": 5.55, "oxygen_bond_angstrom": 2.109, "share_of_its_oxygens_on_Si": 0.23, "share_of_its_oxygens_on_Hf": 0.59}}, "Si_O_Si_bridges": 43, "oxygens_on_one_Si": 10, "O_O_bonds": 0}, "structure_from_the_learned_potentials": {"cell_angstrom": [10.5, 10.5, 30.0], "elements": "Si Si O O O O Si Si O Si Si Si O O Si O O O O O Si Si Si O Si Si O O Si Si O Si O O O O O Si Si O O O O O O O O O O O Si O Si O O O Si O O O Si O O O O O O O O Si Si O O O O O O O O Hf Hf O Hf Hf O O Hf O O Hf Hf O O O Hf O O O O O O O Hf O O Hf Hf Hf Hf O O Hf Hf O O O Hf Hf O O O O O O Hf O O Hf Hf O O O O Hf O O Hf O O O Hf O Hf O O O O O Zr Zr O O O O U U O O O O O Zr O O U O U O O O Zr O", "tags": "0101000101110111110101010110000011101111000110111011010110100001100110101222221122222221122112121212111111122221122122211121221212122111112211111111111111111111111111111111", "positions_angstrom": [[0.085, 1.847, 6.394], [1.084, 8.158, 9.436], [5.733, 1.923, 9.057], [1.366, 0.543, 12.356], [9.48, 2.924, 5.763], [9.494, 8.159, 6.334], [8.336, 3.964, 6.39], [2.94, 0.523, 12.694], [6.788, 7.422, 6.104], [10.335, 0.898, 12.639], [6.799, 1.421, 10.139], [2.074, 9.009, 14.878], [6.843, 3.628, 5.815], [6.398, 8.543, 15.418], [3.395, 8.543, 11.17], [8.557, 2.4, 16.833], [5.514, 6.337, 14.093], [7.647, 2.046, 14.029], [8.656, 5.58, 6.285], [9.508, 4.3, 14.593], [0.212, 9.227, 6.685], [0.16, 3.742, 11.479], [4.4, 2.756, 8.662], [10.126, 5.156, 12.102], [8.275, 7.118, 6.766], [8.718, 7.18, 9.882], [9.49, 0.045, 11.544], [4.267, 8.167, 5.323], [3.259, 9.254, 6.073], [3.869, 7.798, 8.441], [1.657, 8.867, 5.962], [5.261, 3.991, 6.076], [7.714, 4.152, 12.588], [8.115, 5.876, 10.632], [9.895, 0.547, 14.193], [4.216, 2.88, 5.451], [1.814, 8.816, 10.723], [6.572, 1.139, 13.091], [8.507, 5.49, 12.16], [3.768, 3.274, 10.039], [1.594, 2.156, 5.845], [10.28, 0.24, 6.198], [2.362, 7.375, 8.869], [4.436, 8.174, 9.925], [8.6, 4.028, 18.982], [8.092, 7.309, 8.386], [8.294, 1.83, 9.689], [3.493, 8.175, 15.086], [8.393, 6.539, 13.393], [3.715, 9.208, 7.643], [8.088, 3.701, 14.12], [8.311, 8.311, 10.959], [5.203, 6.975, 6.002], [9.063, 7.673, 15.487], [8.313, 3.641, 7.97], [7.358, 10.191, 12.856], [8.055, 9.811, 11.41], [0.012, 2.103, 7.996], [10.342, 7.176, 9.787], [4.516, 6.73, 7.442], [3.172, 1.799, 6.122], [5.078, 5.465, 5.376], [3.427, 1.845, 7.733], [1.744, 3.776, 11.496], [10.098, 3.632, 9.969], [3.462, 0.288, 5.566], [4.916, 3.97, 7.688], [0.962, 8.173, 14.109], [7.0, 10.321, 10.278], [9.313, 2.744, 8.864], [3.305, 3.409, 11.607], [0.502, 9.185, 8.304], [9.214, 9.908, 17.109], [4.297, 4.252, 22.865], [1.82, 2.497, 24.622], [4.629, 6.002, 24.676], [9.879, 2.494, 24.677], [1.82, 5.999, 24.623], [5.8, 9.443, 20.768], [4.927, 9.811, 15.408], [3.186, 9.499, 23.149], [7.069, 9.5, 24.621], [5.774, 7.748, 24.251], [0.523, 4.244, 24.252], [4.297, 0.75, 22.865], [1.769, 7.749, 22.664], [0.522, 7.745, 24.251], [2.906, 10.383, 14.232], [2.908, 2.519, 20.994], [0.525, 0.745, 24.252], [8.437, 9.498, 23.149], [3.47, 2.411, 17.442], [0.445, 6.026, 20.252], [9.549, 0.746, 22.864], [7.417, 4.155, 17.174], [7.019, 7.745, 22.664], [8.594, 0.849, 19.195], [1.82, 9.497, 24.622], [8.546, 7.674, 19.061], [7.071, 6.0, 24.624], [8.083, 2.492, 21.101], [0.545, 8.01, 18.656], [6.986, 7.664, 20.413], [5.754, 8.018, 18.696], [0.846, 2.314, 16.943], [10.05, 6.285, 18.322], [1.692, 4.401, 20.497], [3.186, 6.001, 23.15], [5.772, 0.748, 24.252], [4.628, 9.498, 24.676], [7.067, 2.497, 24.621], [1.546, 0.754, 20.607], [9.864, 2.371, 18.562], [9.88, 5.996, 24.674], [1.769, 4.248, 22.666], [3.29, 4.406, 19.113], [8.436, 2.495, 23.15], [8.437, 5.996, 23.149], [4.626, 2.501, 24.677], [8.269, 9.489, 20.928], [3.016, 0.651, 19.21], [6.626, 0.486, 16.266], [9.547, 4.244, 22.865], [5.582, 2.688, 20.816], [3.186, 2.5, 23.149], [7.019, 0.747, 22.665], [0.477, 2.543, 20.312], [5.772, 4.249, 24.253], [7.161, 4.27, 20.522], [7.017, 4.25, 22.666], [8.135, 5.964, 21.077], [1.769, 0.75, 22.664], [9.548, 7.747, 22.862], [1.739, 7.726, 20.448], [3.479, 2.004, 12.404], [5.999, 3.806, 18.572], [4.41, 9.458, 19.315], [2.825, 6.022, 21.098], [4.298, 7.75, 22.863], [9.879, 9.496, 24.676], [7.069, 0.724, 20.564], [0.575, 0.501, 18.695], [9.606, 9.444, 19.242], [3.015, 9.455, 20.991], [5.625, 0.82, 19.073], [1.868, 5.762, 13.932], [6.039, 5.92, 16.965], [0.732, 4.376, 18.442], [7.264, 6.764, 15.443], [10.308, 6.465, 14.578], [2.795, 3.686, 15.166], [10.112, 2.48, 12.354], [4.019, 10.102, 17.143], [1.471, 9.704, 16.198], [8.427, 0.396, 15.7], [1.996, 4.206, 16.757], [3.519, 7.413, 12.289], [7.013, 4.324, 15.173], [3.26, 7.724, 19.044], [3.345, 5.69, 16.772], [5.32, 0.744, 13.987], [2.123, 0.677, 17.312], [0.578, 5.963, 16.452], [5.807, 5.896, 20.136], [3.694, 6.046, 13.938], [6.383, 1.882, 11.659], [4.404, 2.538, 19.253], [3.799, 10.005, 11.769], [4.076, 4.535, 12.44], [8.521, 5.759, 17.029], [4.691, 6.243, 18.424], [0.47, 9.495, 20.767]]}, "structure_after_r2SCAN": {"cell_angstrom": [10.5, 10.5, 30.0], "elements": "Si Si O O O O Si Si O Si Si Si O O Si O O O O O Si Si Si O Si Si O O Si Si O Si O O O O O Si Si O O O O O O O O O O O Si O Si O O O Si O O O Si O O O O O O O O Si Si O O O O O O O O Hf Hf O Hf Hf O O Hf O O Hf Hf O O O Hf O O O O O O O Hf O O Hf Hf Hf Hf O O Hf Hf O O O Hf Hf O O O O O O Hf O O Hf Hf O O O O Hf O O Hf O O O Hf O Hf O O O O O Zr Zr O O O O U U O O O O O Zr O O U O U O O O Zr O", "tags": "0101000101110111110101010110000011101111000110111011010110100001100110101222221122222221122112121212111111122221122122211121221212122111112211111111111111111111111111111111", "positions_angstrom": [[0.085, 1.847, 6.394], [1.081, 8.151, 9.431], [5.733, 1.923, 9.057], [1.369, 0.515, 12.256], [9.48, 2.924, 5.763], [9.494, 8.159, 6.334], [8.336, 3.964, 6.39], [2.925, 0.487, 12.658], [6.788, 7.422, 6.104], [10.343, 0.853, 12.568], [6.809, 1.388, 10.094], [2.065, 8.92, 14.772], [6.843, 3.628, 5.815], [6.512, 8.538, 15.317], [3.39, 8.489, 11.159], [8.602, 2.23, 16.62], [5.534, 6.307, 14.015], [7.653, 1.944, 13.921], [8.656, 5.58, 6.285], [9.52, 4.186, 14.492], [0.212, 9.227, 6.685], [0.176, 3.708, 11.459], [4.4, 2.756, 8.662], [10.136, 5.13, 12.072], [8.275, 7.118, 6.766], [8.729, 7.143, 9.862], [9.485, -0.0, 11.486], [4.267, 8.167, 5.323], [3.259, 9.254, 6.073], [3.869, 7.798, 8.441], [1.657, 8.867, 5.962], [5.261, 3.991, 6.076], [7.749, 4.042, 12.465], [8.129, 5.818, 10.566], [9.917, 0.478, 14.118], [4.216, 2.88, 5.451], [1.81, 8.784, 10.73], [6.542, 1.071, 13.009], [8.502, 5.413, 12.086], [3.743, 3.263, 10.021], [1.594, 2.156, 5.845], [10.28, 0.24, 6.198], [2.362, 7.375, 8.869], [4.442, 8.163, 9.92], [8.646, 3.921, 18.748], [8.092, 7.309, 8.386], [8.305, 1.825, 9.693], [3.519, 8.128, 14.935], [8.357, 6.44, 13.325], [3.715, 9.208, 7.643], [8.114, 3.595, 14.0], [8.301, 8.252, 10.951], [5.203, 6.975, 6.002], [9.124, 7.6, 15.358], [8.313, 3.641, 7.97], [7.34, 10.129, 12.792], [8.054, 9.764, 11.348], [0.012, 2.103, 7.996], [10.35, 7.155, 9.775], [4.516, 6.73, 7.442], [3.172, 1.799, 6.122], [5.078, 5.465, 5.376], [3.427, 1.845, 7.733], [1.755, 3.745, 11.518], [10.116, 3.637, 9.95], [3.462, 0.288, 5.566], [4.916, 3.97, 7.688], [0.986, 8.095, 13.954], [7.026, 10.285, 10.201], [9.313, 2.744, 8.864], [3.314, 3.365, 11.588], [0.502, 9.185, 8.304], [9.227, 9.826, 16.916], [4.335, 4.139, 22.636], [1.858, 2.384, 24.394], [4.667, 5.889, 24.448], [9.917, 2.382, 24.448], [1.858, 5.886, 24.394], [5.832, 9.336, 20.564], [4.947, 9.7, 15.276], [3.224, 9.386, 22.921], [7.107, 9.387, 24.392], [5.812, 7.635, 24.022], [0.561, 4.131, 24.023], [4.335, 0.637, 22.637], [1.807, 7.636, 22.435], [0.56, 7.632, 24.022], [2.84, 10.374, 14.209], [2.977, 2.44, 20.746], [0.563, 0.632, 24.024], [8.475, 9.385, 22.92], [3.554, 2.284, 17.218], [0.465, 5.913, 20.063], [9.587, 0.633, 22.636], [7.446, 4.039, 16.988], [7.057, 7.632, 22.435], [8.638, 0.734, 18.992], [1.858, 9.384, 24.394], [8.561, 7.57, 18.827], [7.109, 5.888, 24.395], [8.129, 2.389, 20.865], [0.566, 7.876, 18.463], [7.019, 7.555, 20.202], [5.779, 7.911, 18.495], [0.926, 2.222, 16.753], [10.058, 6.162, 18.141], [1.708, 4.299, 20.286], [3.224, 5.888, 22.921], [5.81, 0.635, 24.023], [4.666, 9.385, 24.448], [7.105, 2.384, 24.392], [1.574, 0.617, 20.395], [9.926, 2.262, 18.359], [9.918, 5.883, 24.446], [1.807, 4.135, 22.438], [3.274, 4.301, 18.812], [8.474, 2.382, 22.922], [8.474, 5.883, 22.92], [4.664, 2.388, 24.449], [8.3, 9.366, 20.702], [3.055, 0.571, 18.998], [6.611, 0.462, 16.157], [9.585, 4.131, 22.637], [5.619, 2.532, 20.618], [3.224, 2.387, 22.92], [7.057, 0.634, 22.436], [0.525, 2.414, 20.11], [5.809, 4.136, 24.024], [7.205, 4.159, 20.314], [7.055, 4.137, 22.438], [8.177, 5.849, 20.832], [1.807, 0.637, 22.436], [9.586, 7.634, 22.634], [1.765, 7.605, 20.233], [3.491, 1.954, 12.367], [6.034, 3.684, 18.399], [4.443, 9.346, 19.123], [2.869, 5.896, 20.85], [4.336, 7.637, 22.634], [9.917, 9.383, 24.447], [7.106, 0.615, 20.346], [0.61, 0.386, 18.481], [9.636, 9.327, 19.04], [3.037, 9.355, 20.756], [5.66, 0.705, 18.861], [1.904, 5.683, 13.815], [6.088, 5.81, 16.815], [0.731, 4.248, 18.256], [7.302, 6.7, 15.319], [10.346, 6.379, 14.453], [2.848, 3.632, 14.998], [10.109, 2.432, 12.299], [4.054, 9.98, 16.984], [1.466, 9.514, 16.134], [8.369, 0.269, 15.534], [2.08, 4.109, 16.618], [3.518, 7.322, 12.24], [6.997, 4.193, 15.013], [3.286, 7.614, 18.828], [3.412, 5.631, 16.5], [5.297, 0.679, 13.908], [2.158, 0.566, 17.108], [0.635, 5.848, 16.295], [5.829, 5.784, 19.943], [3.723, 5.963, 13.885], [6.346, 1.82, 11.602], [4.435, 2.415, 19.064], [3.803, 9.932, 11.797], [4.126, 4.478, 12.4], [8.551, 5.642, 16.804], [4.712, 6.143, 18.251], [0.493, 9.38, 20.559]]}, "run_times": ["melt and quench of 2 cells with the learned potential PET-MAD, 64 runs (172 atoms): 4,223 to 6,069 s each on 4 vCPUs (AMD EPYC).", "r²SCAN relaxation, 127 runs (172 atoms): 439 to 5,403 s each on 16 vCPUs (AMD EPYC, Intel Xeon).", "HSE06 single point, 4 runs (172 atoms): 706 to 1,193 s each on 16 vCPUs (AMD EPYC, Intel Xeon)."]}